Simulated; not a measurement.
{"formula": "Na2ZnSi2O6", "space_group": "Fdd2", "property": "phonon spectrum", "method": {"name": "harmonic phonons by finite displacements in r²SCAN", "program": "The DFT code for the forces and phonopy 4.13 for the dynamical matrices, with our own scripts for the force constants, their interpolation and the sums", "known_error": "In our tests of r²SCAN on insulators without moments, the highest optical frequency at Γ, without any longitudinal shift, was typically 1.3% from the measured one (91 crystals) and the entropy at 298 K 1.2% (62), with nine in ten within about 6 and 4%, but one soft polar mode was 30% too low. Those tests had phonopy's usual interpolation, and not this one, which hasn't been tested against measurement. It's least sure for the softest sound waves, which it can make too stiff or too soft, and so for the displacements, above all in layers, chains or molecules."}, "notes": ["The force constants are from frozen waves at 5 distinct wavevectors, on a superlattice that is at least 10 Å across.", "The LO–TO splitting is from Born charges and ε∞ found by perturbation theory with r²SCAN.", "The optical frequencies at Γ are without the shift of the longitudinal modes.", "The sums over the modes are given whether or not the crystal survives to each temperature, and leave out anharmonicity and thermal expansion.", "An instability between the calculated wavevectors could be missed, as could a weak one to a uniform strain.", "The Debye temperature is that of a Debye spectrum with the same mean frequency, and can lie far from the usual one, which rests on the sound waves.", "Wavevectors q are in the reciprocal axes of the conventional cell.", "The remaining notes are on the crystal's structure and ground state.", "The gap in r²SCAN is typically 20 to 30% too narrow, by our tests."], "structure": {"cell": {"a": 7.11, "b": 21.394, "c": 7.393}, "sites": [["Na", "16b", 0.0178, 0.1726, 0], ["Zn", "8a", 0, 0, 0.0242], ["Si", "16b", 0.0357, 0.1668, 0.548], ["O", "16b", 0.0275, 0.2677, 0.1326], ["O", "16b", 0.0473, 0.4216, 0.6524], ["O", "16b", 0.0963, 0.1184, 0.7143]], "relaxed_in": "r²SCAN", "starting_structure": "a measured one from the Crystallography Open Database"}, "values": {"has_imaginary_modes": false, "highest_frequency_cm-1": 1093, "optical_frequencies_at_gamma_cm-1": [79, 86, 91, 102, 112, 126, 141, 142, 148, 151, 152, 164, 169, 188, 190, 202, 210, 219, 232, 235, 235, 240, 243, 251, 255, 269, 273, 281, 287, 337, 343, 375, 383, 404, 405, 405, 407, 437, 439, 455, 462, 485, 485, 534, 557, 567, 575, 646, 647, 696, 698, 899, 899, 907, 931, 975, 981, 1000, 1003, 1014, 1020, 1040, 1076], "highest_longitudinal_frequency_at_gamma_cm-1": 1093, "frequencies_at_zone_boundary_cm-1": {"q = (0, 1, 0)": [54, 54, 58, 58, 82, 82, 102, 102, 121, 121, 146, 146, 154, 154, 170, 170, 186, 186, 207, 207, 222, 222, 237, 237, 247, 247, 253, 253, 279, 279, 283, 283, 348, 348, 379, 379, 405, 405, 406, 406, 437, 437, 459, 459, 486, 486, 562, 562, 576, 576, 646, 646, 698, 698, 899, 899, 929, 929, 978, 978, 1005, 1005, 1029, 1029, 1086, 1086], "q = (1/2, 1/2, 1/2)": [64, 71, 82, 83, 91, 98, 108, 118, 124, 134, 140, 152, 159, 165, 178, 186, 190, 193, 200, 219, 225, 230, 235, 242, 247, 251, 258, 277, 287, 301, 304, 325, 326, 334, 357, 359, 366, 406, 408, 416, 419, 431, 460, 480, 489, 493, 548, 549, 565, 568, 659, 666, 668, 696, 899, 908, 945, 945, 990, 991, 1000, 1016, 1018, 1022, 1053, 1079], "q = (0, 0, 1)": [74, 74, 90, 90, 118, 118, 126, 126, 126, 126, 153, 153, 159, 159, 178, 178, 182, 182, 221, 221, 227, 227, 240, 240, 247, 247, 306, 306, 308, 308, 327, 327, 331, 331, 351, 351, 354, 354, 397, 397, 398, 398, 493, 493, 515, 515, 554, 554, 558, 558, 659, 659, 665, 665, 937, 937, 941, 941, 997, 997, 998, 998, 1016, 1016, 1067, 1067], "q = (1, 0, 0)": [78, 78, 87, 87, 112, 112, 124, 124, 128, 128, 155, 155, 162, 162, 179, 179, 182, 182, 219, 219, 229, 229, 233, 233, 254, 254, 304, 304, 315, 315, 316, 316, 334, 334, 349, 349, 356, 356, 396, 396, 399, 399, 496, 496, 511, 511, 554, 554, 558, 558, 661, 661, 664, 664, 937, 937, 941, 941, 997, 997, 998, 998, 1016, 1016, 1067, 1067]}, "dispersion_cm-1": {"(ζ, 0, 0)": {"ζ = 0": [0, 0, 0, 79, 86, 91, 102, 116, 126, 141, 142, 148, 151, 152, 164, 169, 190, 194, 202, 210, 219, 232, 235, 237, 240, 243, 255, 269, 271, 273, 281, 293, 337, 343, 375, 384, 404, 405, 407, 412, 437, 455, 462, 478, 485, 485, 534, 557, 568, 575, 647, 661, 696, 698, 899, 907, 922, 931, 981, 1001, 1003, 1008, 1014, 1020, 1076, 1090], "ζ = 1/2*": [67, 70, 82, 85, 106, 107, 115, 122, 125, 142, 144, 160, 164, 169, 178, 189, 190, 199, 199, 204, 223, 226, 237, 242, 244, 251, 251, 253, 285, 292, 299, 310, 326, 340, 360, 365, 388, 392, 395, 398, 439, 448, 461, 491, 499, 504, 525, 552, 561, 563, 645, 655, 688, 698, 916, 925, 934, 935, 994, 994, 1008, 1012, 1014, 1015, 1053, 1078], "ζ = 1": [78, 78, 87, 87, 112, 112, 124, 124, 128, 128, 155, 155, 162, 162, 179, 179, 182, 182, 219, 219, 229, 229, 233, 233, 254, 254, 304, 304, 315, 315, 316, 316, 334, 334, 349, 349, 356, 356, 396, 396, 399, 399, 496, 496, 511, 511, 554, 554, 558, 558, 661, 661, 664, 664, 937, 937, 941, 941, 997, 997, 998, 998, 1016, 1016, 1067, 1067]}, "(0, ζ, 0)": {"ζ = 0": [0, 0, 0, 79, 86, 93, 102, 112, 126, 141, 142, 148, 151, 152, 164, 169, 189, 191, 202, 211, 219, 232, 235, 236, 240, 251, 251, 255, 273, 277, 281, 287, 343, 356, 375, 383, 404, 405, 405, 407, 437, 439, 455, 462, 485, 487, 557, 567, 575, 576, 646, 647, 698, 698, 899, 899, 927, 931, 975, 981, 1003, 1013, 1014, 1040, 1076, 1093], "ζ = 1/2*": [29, 31, 45, 75, 75, 96, 98, 111, 122, 133, 142, 150, 152, 153, 163, 172, 188, 188, 204, 208, 218, 227, 235, 241, 246, 248, 250, 255, 276, 278, 281, 286, 344, 354, 376, 382, 405, 405, 406, 406, 437, 438, 456, 461, 485, 487, 558, 565, 576, 576, 646, 647, 698, 698, 899, 899, 927, 931, 976, 980, 1003, 1008, 1020, 1037, 1080, 1091], "ζ = 1": [54, 54, 58, 58, 82, 82, 102, 102, 121, 121, 146, 146, 154, 154, 170, 170, 186, 186, 207, 207, 222, 222, 237, 237, 247, 247, 253, 253, 279, 279, 283, 283, 348, 348, 379, 379, 405, 405, 406, 406, 437, 437, 459, 459, 486, 486, 562, 562, 576, 576, 646, 646, 698, 698, 899, 899, 929, 929, 978, 978, 1005, 1005, 1029, 1029, 1086, 1086]}, "(0, 0, ζ)": {"ζ = 0": [0, 0, 0, 79, 86, 91, 102, 112, 136, 141, 142, 148, 151, 155, 164, 184, 189, 190, 202, 210, 219, 233, 235, 235, 240, 243, 251, 266, 269, 273, 287, 294, 337, 343, 376, 383, 405, 405, 407, 413, 439, 455, 462, 480, 485, 485, 534, 558, 567, 575, 646, 653, 696, 698, 899, 907, 929, 931, 975, 999, 1001, 1003, 1020, 1040, 1076, 1076], "ζ = 1/2*": [66, 68, 85, 91, 96, 107, 108, 122, 126, 137, 146, 157, 158, 168, 169, 176, 193, 206, 209, 209, 225, 227, 236, 243, 247, 247, 257, 260, 279, 290, 302, 303, 334, 339, 362, 362, 394, 397, 400, 402, 431, 436, 457, 495, 504, 505, 530, 550, 562, 567, 644, 650, 686, 696, 920, 925, 932, 937, 985, 994, 1007, 1011, 1014, 1028, 1055, 1072], "ζ = 1": [74, 74, 90, 90, 118, 118, 126, 126, 126, 126, 153, 153, 159, 159, 178, 178, 182, 182, 221, 221, 227, 227, 240, 240, 247, 247, 306, 306, 308, 308, 327, 327, 331, 331, 351, 351, 354, 354, 397, 397, 398, 398, 493, 493, 515, 515, 554, 554, 558, 558, 659, 659, 665, 665, 937, 937, 941, 941, 997, 997, 998, 998, 1016, 1016, 1067, 1067]}}, "density_of_states": {"bin_width_cm-1": 100, "percent_of_modes": [7, 20, 18, 12, 11, 8, 6, 0, 0, 9, 9]}, "mean_frequency_cm-1": 431, "mean_frequency_by_element_cm-1": {"Na": 192, "Zn": 193, "Si": 590, "O": 498}, "debye_temperature_of_the_mean_frequency_K": 828, "widest_gap_cm-1": 198, "branch_groups": [{"branches": 46, "range_cm-1": [0, 515], "kinetic_energy_percent": {"O": 49, "Na": 26, "Zn": 13, "Si": 12}}, {"branches": 4, "range_cm-1": [524, 576], "kinetic_energy_percent": {"O": 77, "Si": 18}}, {"branches": 4, "range_cm-1": [644, 701], "kinetic_energy_percent": {"Si": 53, "O": 46}}, {"branches": 4, "range_cm-1": [899, 949], "kinetic_energy_percent": {"O": 74, "Si": 26}}, {"branches": 6, "range_cm-1": [975, 1040], "kinetic_energy_percent": {"O": 70, "Si": 30}}, {"branches": 2, "range_cm-1": [1052, 1093], "kinetic_energy_percent": {"O": 60, "Si": 40}}], "zero_point_energy_meV_per_atom": 80.2, "vibrational_free_energy_meV_per_atom": {"50 K": 80, "100 K": 79, "200 K": 70, "298 K": 54, "600 K": -27, "1000 K": -188}, "vibrational_entropy_J_per_K_mol_atoms": {"50 K": 1.2, "100 K": 4.7, "200 K": 12.2, "298 K": 18.4, "600 K": 32.5, "1000 K": 44.3}, "isochoric_heat_capacity_J_per_K_mol_atoms": {"50 K": 2.8, "100 K": 7.6, "200 K": 13.9, "298 K": 17.5, "600 K": 22.2, "1000 K": 23.8}, "isochoric_specific_heat_at_298_K_J_per_g_K": 0.73, "mean_on_site_force_constant_N_per_m": {"Na": 57, "Zn": 204, "Si": 745, "O": 322}, "rms_displacement_along_one_axis_at_298_K_Å": {"Na": 0.122, "Zn": 0.09, "Si": 0.076, "O": 0.101}, "rms_displacement_along_one_axis_at_0_K_Å": {"Na": 0.067, "Zn": 0.043, "Si": 0.042, "O": 0.059}, "rms_displacement_by_axis_at_298_K_Å": {"Na": {"a": 0.113, "b": 0.105, "c": 0.144}, "Zn": {"a": 0.09, "b": 0.084, "c": 0.096}, "Si": {"a": 0.072, "b": 0.078, "c": 0.078}, "O": {"a": 0.096, "b": 0.099, "c": 0.109}}}, "ground_state": {"method": "r²SCAN", "program": "dft", "energy_above_hull_meV_per_atom": 0, "magnetic_order": "none"}, "notes_on_the_results": {"notes": ["For the interpolation, each force constant, apart from the dipoles' part, which is summed by Ewald's method, is shared among its pair's periodic images, with weights that fall as the seventh power of their distance, and the shares are then adjusted to meet Born and Huang's conditions of rotational invariance and zero stress. That leaves the modes at the superlattice's own wavevectors as they were calculated.", "The zone's boundary is listed only where a wave doubles the cell. The softest mode there has 39% of its kinetic energy on O, 22% on Si, 20% on Zn and 19% on Na. O moves furthest.", "The dispersion's lines are in the reciprocal axes of the conventional cell, and run from Γ up to the wave that doubles the primitive cell. A point with * is interpolated, which is least sure for the lowest branches, and can make a real mode imaginary, or an imaginary one real. At ζ = 0 the longitudinal modes have their shift for that direction."]}, "run_times": {"this_property": ["r²SCAN single point (22 atoms, 72 k-points): 29 s on 4 vCPUs (AMD EPYC).", "r²SCAN single point, 151 runs: from 7 s (22 atoms, 72 k-points) to 34 s (44 atoms, 36 k-points) on 16 vCPUs (AMD EPYC), summing to 55 min.", "r²SCAN DFPT permittivity and Born charges with their ground state (22 atoms, 48 k-points, further k-points of its own for the field's response): 25 s on 4 vCPUs (AMD EPYC 9R45).", "phonopy, phonon spectrum and thermal properties from given force constants (22 atoms): 9 s on 4 vCPUs (AMD EPYC).", "phonopy, phonon spectrum and thermal properties from given force constants (22 atoms): 56 s on 1 vCPU (Intel Xeon).", "phonopy, phonon density of states from given force constants (22 atoms): 20 s on 1 vCPU (Intel Xeon).", "phonopy, phonon dispersion from given force constants (22 atoms): 1 s on 1 vCPU (Intel Xeon).", "Together these used 15 vCPU-hours."]}}